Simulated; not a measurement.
{"formula": "BiNbO4", "space_group": "Pnna", "property": "relaxed structure and ground state", "method": {"name": "r²SCAN+D3", "program": "dft", "in_general": "The crystal is relaxed with density functional theory in a plane-wave PAW code, using r²SCAN+D3, with spin. That is r²SCAN, a meta-GGA functional, with the D3(BJ) correction for dispersion forces. DFT starts from a learned potential's guess (PET-MAD or PET-OMat) where that lies near the starting structure, and from the starting structure too where the guess goes far. A few collinear magnetic orders are tried wherever a moment survives, and the relaxation keeps the starting symmetry unless such an order lowers it. All this is at 0 K, for perfectly ordered crystals, without zero-point energy, spin–orbit coupling or a Hubbard U. D3 adds an attraction between pairs of atoms, whose strength goes by their elements and their numbers of neighbours. It is used with Becke–Johnson damping and without its three-body term. D4 has one, but its pair terms differ too, since they depend on charges and have other fitted numbers. In the binding between layers, chains or molecules, that difference outweighed the triples in about half of 38 crystals that we compared. For some elements the pairs' strength can change abruptly with the number of neighbours, which put steps of up to 75 meV per atom in the energies of their measured crystals as we scaled the cells. Such steps turned up with Cr, Mn, Fe, Co, Ni, Ge, Mo, Tc, Ru, Pd, In, Sn, W, Re, Tl and Pb, though seldom with some of them.", "caveats": ["Spin–orbit coupling, which is left out, may narrow this gap. In our tests on 266 insulators with bismuth, pooled over methods from PBE and r²SCAN to hybrids and G₀W₀, it took 0.45 eV off the gap in the median, and up to 1.7."]}, "values": {"volume_Å3_per_atom": 13.79, "density_g_per_cm3": 7.34, "formation_energy_eV_per_atom": -2.322, "band_gap_eV": 3.47, "least_direct_gap_eV": 3.54, "magnetic_order": "none"}, "structure": {"cell": {"a": 5.682, "b": 11.671, "c": 4.992}, "sites": [["Bi", "4c", 0.25, 0, 0.222], ["Nb", "4d", 0.6527, 0.25, 0.25], ["O", "8e", 0.0828, 0.0987, 0.9157], ["O", "8e", 0.1401, 0.693, 0.0042]], "relaxed_in": "r²SCAN+D3", "starting_structure": "a measured one from the Crystallography Open Database", "before_relaxation": {"space_group": "Pnna", "cell": {"a": 5.683, "b": 11.717, "c": 4.985}, "sites": [["Bi", "4c", 0.25, 0, 0.2186], ["Nb", "4d", 0.6502, 0.25, 0.25], ["O", "8e", 0.083, 0.097, 0.907], ["O", "8e", 0.145, 0.686, 0.005]]}}, "measured": ["Measured at an unlisted temperature: a = 5.683 Å, b = 11.717 Å and c = 4.985 Å (Lee et al., Journal of Solid State Chemistry 174, 310, 2003; COD 1532718). The relaxed volume is 0.3% smaller. In the measured cell, the relaxed fractional coordinates put every atom within 0.09 Å of its measured place."], "notes_on_the_results": {"notes": ["Relaxed BiNbO₄: space group Pnna, 24 atoms in the primitive cell, 13.79 Å³ per atom, 7.34 g/cm³", "Neighbours: Bi has 6 O (2 at 2.14, 2 at 2.32 and 2 at 2.71 Å). Nb has 6 O (2 at 1.86, 2 at 1.99 and 2 at 2.17 Å) [NbO₆ octahedron, uneven bonds, angles 79 to 101°]. O1 has 1 Nb at 1.99 Å and 2 Bi at 2.14 and 2.32 Å. O2 has 2 Nb at 1.86 and 2.17 Å (140° apart) and 1 Bi at 2.71 Å. The shortest Bi–Bi distance is 3.60 Å, Bi–Nb 3.71 Å and Nb–Nb 3.78 Å.", "Formation energy: −2.322 eV per atom, from rhombohedral Bi (space group R-3m), bcc Nb (space group Im-3m) and O₂ molecules.", "Magnetism: no moments survive from a start with parallel spins.", "Band gap (r²SCAN+D3): 3.47 eV, indirect, from Γ to a point near k = (0.23, 0, 0). At their nearest, the two edges' k-points lie 0.25 Å⁻¹ apart. The least direct gap is 3.54 eV, at a point near k = (0.15, 0, 0). Spin–orbit coupling, which is left out, may narrow this gap. In our tests on 266 insulators with bismuth, pooled over methods from PBE and r²SCAN to hybrids and G₀W₀, it took 0.45 eV off the gap in the median, and up to 1.7. Here k is in the reciprocal axes of the conventional cell."]}, "run_times": {"this_calculation": ["r²SCAN+D3 single point (24 atoms, 24 k-points, spin-polarised): 22 s on 4 vCPUs (Intel Xeon).", "r²SCAN+D3 single point (24 atoms, 120 k-points): 9 s on 16 vCPUs (Intel Xeon).", "r²SCAN+D3 relaxation (24 atoms, 24 k-points, 7 steps): 12 s on 16 vCPUs (Intel Xeon).", "r²SCAN+D3 single point with band energies (24 atoms, 24 k-points, bands at 71 k-points): 11 s on 16 vCPUs (Intel Xeon).", "r²SCAN+D3 single point with band energies, 3 runs (24 atoms, 24 k-points): from 18 s (bands at 16 k-points) to 66 s (bands at 19 k-points) on 4 vCPUs (Intel Xeon), summing to 2.2 min.", "s-dftd3, D3 dispersion energies at several volumes (24 atoms): 2 s on 4 vCPUs (AMD EPYC).", "Together these used 19 vCPU-minutes."]}}